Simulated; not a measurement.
{"formula": "LiCmPo2", "space_group": "R-3m", "property": "effective masses", "method": {"name": "r²SCAN+rVV10 without spin–orbit coupling or phonons, as the bare bands' conductivity masses, averaged over each edge's carriers at 300 K", "program": "The DFT code and BoltzTraP2 26.3.1", "known_error": "We have no test on magnets or on f bands, whose masses depend strongly on the functional."}, "notes": ["A carrier's mass is the harmonic mean over directions.", "The distance to the next band is the least at one k-point, among the states within 0.1 eV of the edge.", "The masses are averaged over magnetic domains.", "The moments are held in their order, which a real crystal may have lost at 300 K. Another order, even of nearly the same energy, can halve or double a heavy mass.", "In reality an actinide's 5f bands are much changed by spin–orbit coupling and by correlation, which are left out, so the figures for any edge that is made of them are only a rough guide.", "The remaining notes are on the crystal's structure and ground state.", "Nearly all the compounds of Cm and Po from which the hull is built are copies of like elements' compounds, so a missing competing phase is likelier than usual.", "The ground state's two gaps alone don't show whether spin–orbit coupling has inverted the bands.", "Without spin–orbit coupling, the gap in r²SCAN+rVV10 of a compound of Pb, Bi or Po can be far wider than the real one, as it is in PbTe and Bi₂Te₃.", "With spin–orbit coupling a gap in r²SCAN+rVV10 is usually too narrow, unless the bands are inverted, so it needn't be nearer the real one than the gap without.", "r²SCAN+rVV10 can choose the wrong magnetic order, or give one to a crystal that really has none."], "caution": "Some of these results are doubtful; see the notes after them.", "structure": {"cell": {"a": 4.491, "c": 21.646}, "sites": [["Li", "3a", 0, 0, 0], ["Cm", "3b", 0, 0, 0.5], ["Po", "6c", 0, 0, 0.254]], "relaxed_in": "r²SCAN+rVV10", "starting_structure": "a guess, made by putting other elements into another crystal's structure, with its cell estimated from like compounds, by learned potentials and a fit to DFT's volumes"}, "values": {"electron_mass_mₑ": 0.45, "electron_masses_by_direction_mₑ": {"in the ab plane": 0.39, "along c": 0.64}, "electron_density_of_states_mass_mₑ": 0.74, "effective_density_of_conduction_states_at_300_K_per_cm3": 1.6e+19, "distance_to_the_next_conduction_band_of_its_spin_eV": 0.37, "hole_mass_mₑ": 0.58, "hole_masses_by_direction_mₑ": {"in the ab plane": 1.3, "along c": 0.28}, "hole_density_of_states_mass_mₑ": 1.3, "effective_density_of_valence_states_at_300_K_per_cm3": 3.6e+19, "distance_to_the_next_valence_band_of_its_spin_eV": 0.0}, "ground_state": {"method": "r²SCAN+rVV10", "program": "dft", "energy_above_hull_meV_per_atom": 0, "magnetic_order": "antiferromagnetic"}, "notes_on_the_results": {"notes": ["Spin–orbit coupling, which is left out, takes much of r²SCAN+rVV10's gap, so the real masses may be far from these, and even several times lighter.", "The magnetic cell is twice as large as the crystal's primitive cell. That folds the bands, so the next band can be the same one, brought from another wavevector."]}, "run_times": {"this_property": ["r²SCAN+rVV10 single point with band energies, 5 runs (8 atoms, 196 k-points, spin-polarised): from 38 s (bands at 64 k-points) to 86 s (bands at 320 k-points) on 16 vCPUs (Intel Xeon), summing to 5.4 min.", "BoltzTraP2, band interpolation and Boltzmann transport (8 atoms, 10 bands, 557 irreducible k-points): 9 s on 4 vCPUs (Intel Xeon).", "Together these used 87 vCPU-minutes."]}}